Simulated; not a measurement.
{"property": "core-level binding energies and their shifts (XPS)", "surface": "bare W(110)", "species": "Cl2 (chlorine), after a reaction on the surface. It is split into 2 × Cl (bonded to the surface's W). Within the adsorbate 1 Cl–Cl bond opened.", "structure_from": "r²SCAN+rVV10 in our DFT code relaxed it, after a search with a learned potential. That search was for the whole adsorbate and met this product on the way, so other products may lie lower, and the barrier to it wasn't calculated. In that functional it lies at -6.22 eV from the clean slab and the free adsorbate.", "series": ["Core levels of the products of the adsorption of the halogens on bare W(110), changing the halogen", "Core levels of the products of the adsorption of chlorinating gases on bare W(110), changing the gas", "Core levels of the products of the adsorption of Cl2 on the close-packed faces of bare metals, changing the metal", "Core levels of the products of the adsorption of Cl2 on the metals, nitrides and oxides that meet in selective deposition, changing the surface"], "slab": "The slab was cut from the bulk crystal, with 4 atomic layers. The lowest 2 are held at the bulk's places. Here its cell has 64 W and 2 Cl in all, on 1.13 nm², which makes 0.88 of the added species per nm².", "definition": "A binding energy is the energy that takes one electron out of that atom's core shell, with the other electrons relaxed and the nuclei held, as in the main line of an X-ray photoelectron spectrum (XPS). It counts from the Fermi level. For a shift from a gas, the clean face's work function is added. A shift is this line less the other, so that a positive one is a higher binding energy. Its initial-state part is the change in the depth of the shell's Kohn–Sham level without a hole, and its final-state part is the rest, which is negative where the hole is better screened. Satellites, multiplets and vibrations are left out.", "method": "Plane-wave PAW DFT in VASP 6.6.1, in r²SCAN, RPBE and PBEsol, all on that one structure, with a cutoff of 450 eV, real-space projectors, Gaussian smearing of 0.15 eV, a Γ-centred 3×3 mesh, and the Coulomb kernel cut off across the vacuum. The PAW files are W_sv_GW and Cl_GW. Each energy is the difference of two self-consistent total energies, with and without the hole (ΔSCF). The hole is spherical and has no spin, and the rest of the core is frozen. The runs have no spin. The electron goes to the Fermi level. Our own classical correction, for a charge and its mirror image with the calculated dipole, takes out the repulsion of the hole's periodic images. Charges are Bader's, from critic2, and count the hole's own. They're only a rough guide to a shift, since a hole makes its atom's basin swell, and the border between two atoms of one element moves easily. So a species' gain of Bader electrons overstates what the hole draws from the slab, most of all where its atom is bonded to the surface. A bond here is a distance within about 0.4 Å of the sum of two covalent radii.", "scale": "The calculation gives only differences, so each functional is made to match one measured line of each element, which no shift depends on: Cl 2p3/2 at 207.39 eV in HCl gas (as given by Beach, 1985); W 4f7/2 at 31.4 eV from the Fermi level in tungsten (as given by the X-Ray Data Booklet).", "known_errors": "Our lab check was on faces of metals, clean and with atoms or small molecules. r²SCAN missed 19 measured shifts of the substrate's own top atoms by 0.07 eV on average, or 20% of their mean size (RPBE by 0.06 eV and PBEsol by 0.06 eV), and by 0.1 at most, and had the right sign in 15 of the 15 of 0.2 eV or more. It missed 34 binding energies by 0.20 eV on average, or 0.05% (RPBE by 0.26 eV and PBEsol by 0.27 eV), and by 0.7 at most. In a change of those from one species or surface to another it missed by 0.29 eV, or 23% of the changes' mean size. That met our own marks. It had no case like this one, with such a species on this sort of substrate, so these values' errors may be larger. On the molecules by which we chose the PAW files, r²SCAN's shifts differed on average from those of all-electron PySCF, whose whole core relaxes, by 0.09 eV for Cl (3%; 7 molecules; 0.03 eV in the final-state part alone) and 0.07 eV for W (1%; 4 molecules; 0.03 eV in the final-state part alone). In tests on Al, Cu or Ru, a line moved by 0.02 eV on average and 0.07 at most with the holes twice as far apart, at the same coverage (6 holes, in PBEsol); by 0.01 eV on average and 0.02 at most with a finer k-mesh (6 holes, in PBEsol); by 0.04 eV on average and 0.14 at most with a cutoff of 600 eV and exact projectors (6 holes, in r²SCAN). At the top of a tall species the holes' distance moved one by 0.11 eV. No thicker slab of a metal was tested. No shift of a surface species from a free molecule was checked against measurements, and such a one also has the error of the face's vacuum level. The lines are for this coverage, and include the field of the species in the other cells. In three PBEsol tests outside metals, a quarter of the coverage moved a line by 0.14 to 0.37 eV, or 14 to 27% of the species' change to the vacuum level. A line also depends on its structure: bonds 0.02 Å shorter moved one molecule's Hf 4f by 0.22 eV.", "substrate": {"about": "Its own lines are of a hole in a supercell of 64 atoms of the bulk crystal, at the slab's calculated lattice. The scales' crystals have lattices of their own, so even a pure metal's line can differ a little from the one that sets its scale.", "binding_energy_eV": {"W 4f7/2": {"r²SCAN": 31.39, "RPBE": 31.39, "PBEsol": 31.39}}, "clean_face's_work_function_eV": {"r²SCAN": 4.92, "RPBE": 4.68, "PBEsol": 4.92}, "work_function_with_the_species_in_r²SCAN_eV": 4.64}, "lines": [{"line": "Cl 2p3/2", "atom": "Cl1", "which_is": "Cl, bonded to 3 W of the surface", "atoms_like_it_with_itself": 2, "bond_lengths_ang": {"surface W": [2.48, 2.57, 2.57]}, "height_over_the_clean_face's_outermost_heavy_atom_ang": 1.9, "binding_energy_eV": {"r²SCAN": 199.63, "RPBE": 199.68, "PBEsol": 199.7}, "shifts": [{"from": "free Cl2's Cl bonded to Cl", "eV": {"r²SCAN": -3.38, "RPBE": -3.48, "PBEsol": -3.29}, "initial-state_part_in_r²SCAN_eV": 0.37, "final-state_part_in_r²SCAN_eV": -3.75}], "in_r²SCAN": {"bader_charge_without_and_with_the_hole_e": [-0.64, -0.13], "species'_gain_of_bader_electrons_with_the_hole": 0.51, "correction_for_the_hole's_images_already_included_eV": 0.0}}, {"line": "W 4f7/2", "atom": "W2", "which_is": "surface W bonded to 10 W, and to Cl of the species", "atoms_like_it_with_itself": 6, "bond_lengths_ang": {"W": "2.65 to 3.19", "species Cl": [2.57]}, "height_over_the_clean_face's_outermost_heavy_atom_ang": 0.0, "binding_energy_eV": {"r²SCAN": 31.26, "RPBE": 31.26, "PBEsol": 31.27}, "shifts": [{"from": "the substrate's own line", "eV": {"r²SCAN": -0.13, "RPBE": -0.13, "PBEsol": -0.12}, "initial-state_part_in_r²SCAN_eV": 0.06, "final-state_part_in_r²SCAN_eV": -0.19}], "in_r²SCAN": {"bader_charge_without_and_with_the_hole_e": [0.1, -0.45], "range_of_the_like_atoms'_initial-state_shifts_from_this_one_eV": [-0.08, 0.01], "correction_for_the_hole's_images_already_included_eV": 0.0}}], "agreement_of_the_functionals": {"shifts_whose_sign_they_agree_on": 2, "shifts_whose_sign_they_disagree_on": 0, "their_mean_span": "0.10 eV, or 6% of the shifts' mean size"}, "clean_face's_top_atoms'_binding_energies_in_r²SCAN_eV": ["W bonded to 10 W, 0.0 Å deep: 31.16", "W bonded to 14 W, 2.2 Å deep: 31.40"], "structure": {"about": "In Å, with z along the outward normal. The atoms with lines are numbered, and the rest of the species and the slab's nearest atoms follow.", "cell_ang": [[10.951, 0.0, 0.0], [-3.65, 10.325, 0.0], [0.0, 0.0, 19.0]], "atoms": ["Cl1 0.00 0.00 0.00", "W2 -1.51 -0.88 -1.88", "Cl 4.32 0.82 0.00", "W 1.29 -0.93 -1.91", "W 3.03 1.75 -1.91", "W 0.33 1.72 -1.88", "W 3.99 -0.90 -1.88", "W 5.83 1.70 -1.88", "W -4.17 -0.90 -1.92", "W -0.57 0.41 -4.07", "W -2.41 -2.17 -4.09", "W -2.47 1.73 -1.92", "W -0.57 -3.48 -1.93", "W -3.32 0.41 -4.08", "W 0.33 -2.17 -4.07", "W -3.31 -3.46 -1.92"]}, "run_times": ["the ground state of a slab in VASP, in PBEsol and then RPBE and then r²SCAN (66 atoms): 5,246 s on 16 vCPUs (AMD EPYC).", "a core hole of a slab in VASP, in PBEsol and then RPBE and then r²SCAN, 2 runs (66 atoms): 3,710 to 4,494 s each on 16 vCPUs (Intel Xeon)."]}